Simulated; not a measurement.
{"material": "amorphous Ge₃₇Sb₂₄S₃₉", "nominal_atomic_percent": {"Ge": 37.0, "S": 39.0, "Sb": 24.0}, "how_its_cells_were_made": "A learned potential (a NEP) cooled 6 melts of about 100 atoms (starting temperature 1200 K) at 0.7 K/ps, under 0.3 GPa, and another, PET-MAD, annealed them. VASP, in r²SCAN+rVV10 without spin, then relaxed each glass's atoms and volume at 0 K. The melts were cooled under a load, which was chosen to bring six trial glasses near their measured densities. So fast a quench leaves more disorder than a real glass has, and the composition may really crystallise or unmix.", "cells": 6, "density": {"method": "The volume that VASP's r²SCAN+rVV10 gave after the learned potential's quench.", "known_error": "It was about 4% under the measured density in 32 chalcogenide glasses and films.", "g_per_cm3": 4.37}, "thermal_conductivity": {"method": "Calculated by the harmonic theory of Allen and Feldman, in r²SCAN+rVV10 without spin, by our plane-wave PAW DFT code. That relaxed each cell's atoms again at its volume, to 0.003 eV/Å, and found its force constants by perturbation theory, at 300 eV and Γ. They were interpolated to 4×4×4 wavevectors, with the long-ranged forces of the Born charges. Those forces are left out in cells 1, 4, 5 and 6, and the levels there are smeared by 0.05 eV. A mode's diffusivity sums its couplings to the others by the heat flux, and we gave that sum's delta function a Gaussian's standard deviation of 0.49 to 0.5 meV, which is four spacings of the lower half of the modes. The modes have Bose–Einstein statistics, and the structure is frozen at every temperature. Anharmonicity, the long free paths of sound waves, any electrons' heat and a film's interfaces are left out.", "known_error": "It usually reads low, and it failed its check on changes. For about 35 chalcogenide glasses and films at room temperature, it gave a median of about 0.75 of the measured value, and 0.6 to 1.15 for eight in ten. Most bulk selenides read about 0.7, as did Ge₂Sb₂Te₅, the best-measured film, while one laboratory's films and two Te-rich glasses mostly read high. It followed the changes among bulk Ge–Ga–Se glasses, but among like tellurides it did worse than assuming none. Other temperatures are unchecked, and many such glasses soften or crystallise below 600 K.", "numerical_tests": "In tests on about ten chalcogenide cells, another k-point moved the value at 300 K by up to 4%, and the recommended 500 eV by about 1% at most. Leaving out the Born charges' forces lowered it by 2 to 6%. VASP's force constants, with our own sum, gave 7% more in one cell. Twice the atoms moved GeSe₂'s by −1 ± 3%.", "at_300_k_w_per_m_k": 0.194, "its_standard_error_over_the_cells": 0.005, "by_cell_at_300_k_w_per_m_k": {"1": 0.207, "2": 0.2, "3": 0.186, "4": 0.185, "5": 0.176, "6": 0.208}, "thermal_diffusivity_at_300_k_mm2_per_s": 0.132, "by_temperature_w_per_m_k": {"100 K": 0.168, "150 K": 0.182, "200 K": 0.188, "250 K": 0.192, "300 K": 0.194, "400 K": 0.196, "500 K": 0.197, "600 K": 0.197}, "notes_on_the_results": {"cautions": ["Cell 1: Its response to a field was very uneven, or off by over 10% by the program's estimate, so it was run again without the field.", "Cell 4: Its response to a field was very uneven, or off by over 10% by the program's estimate, so it was run again without the field."]}}, "minimum_thermal_conductivity": {"method": "Cahill and Pohl's formula, for comparison, with the speeds of sound from Voigt's averages of VASP's r²SCAN+rVV10 elastic constants. For those a learned potential proposed how the ions follow a strain.", "known_error": "It reads high. For about 35 chalcogenides, the value at 300 K was a median 1.3 times the measured one, and 1.1 to 2.1 for eight in ten. Such cells' Young's moduli average about 14% under the measured ones, so the speeds are probably a little low.", "longitudinal_and_transverse_speeds_km_per_s": [3.11, 1.75], "at_300_k_w_per_m_k": 0.41, "at_high_temperature_w_per_m_k": 0.42}, "thermodynamics": {"method": "Our harmonic sums over the same r²SCAN+rVV10 modes of our DFT code, at constant volume.", "known_error": "They weren't checked against measurements. They leave out anharmonicity, expansion, the glass transition and the configurational entropy.", "heat_capacity_j_per_g_k": {"100 K": 0.226, "150 K": 0.281, "200 K": 0.31, "250 K": 0.327, "300 K": 0.337, "400 K": 0.348, "500 K": 0.353, "600 K": 0.356}, "vibrational_entropy_at_300_k_j_per_k_and_mole_of_atoms": 36.0, "zero_point_energy_mev_per_atom": 32.5}, "vibrations": {"method": "Our sums over the same harmonic r²SCAN+rVV10 modes and Allen–Feldman diffusivities of our DFT code, with the cells pooled. A participation ratio is 1 where all atoms share a mode's energy equally.", "known_error": "They weren't checked against measurements. In four cells of various glasses, VASP's wavenumbers agreed within about 5 cm⁻¹ (root mean square). So small a cell describes the lowest band poorly, and overstates a localised mode's participation ratio.", "columns": ["per cent of the modes", "their mean diffusivity in mm²/s", "per cent of the conductivity at 300 K", "their mean participation ratio at Γ", "per cent of the infrared intensity at Γ, by the Born charges of cells 2 and 3"], "by_wavenumber_per_cm": {"0 to 50": [9.7, 0.403, 32.0, 0.37, 1.6], "50 to 100": [21.9, 0.218, 38.7, 0.43, 6.2], "100 to 150": [18.6, 0.117, 17.3, 0.35, 10.3], "150 to 200": [13.4, 0.05, 5.2, 0.21, 6.4], "200 to 250": [9.4, 0.031, 2.2, 0.11, 9.8], "250 to 300": [8.8, 0.032, 2.0, 0.1, 17.4], "300 to 350": [9.7, 0.026, 1.7, 0.09, 24.0], "350 to 400": [7.5, 0.017, 0.8, 0.07, 22.0], "400 to 450": [1.0, 0.005, 0.0, 0.04, 2.3]}}, "run_times": ["r²SCAN+rVV10 relaxation, perturbation theory with a field and Allen–Feldman sums in our DFT code, 4 runs (100 atoms): 646 to 680 s each on 16 vCPUs (AMD EPYC).", "r²SCAN+rVV10 relaxation, perturbation theory and Allen–Feldman sums in our DFT code, 4 runs (100 atoms): 582 to 625 s each on 16 vCPUs (AMD EPYC)."]}